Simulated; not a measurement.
{"formula": "YCuAs2", "space_group": "P4/nmm", "property": "Seebeck coefficient against doping and temperature", "of": {"carriers": "holes"}, "method": {"name": "Boltzmann equation at a constant relaxation time, on HSE06's bands with spin–orbit coupling, as our own script fitted them to its levels and r²SCAN's", "program": "The DFT code and BoltzTraP2 26.3.1", "known_error": "In our tests on five undoped semimetals at 300 K, it had the wrong sign in two, and missed the measured coefficients by 8 to 79 μV/K, while it gave another, Fe₂VAl, a false gap of about 1 eV. In later tests with the DFT code on ScAs and WSi₂, whose bands overlap by over 1 eV, it had the right signs, and missed their small coefficients by up to 7 μV/K. Our only test on a doped crystal whose bands overlap by over 0.1 eV in r²SCAN was Cu₃SbSe₄, which is really a semiconductor, and there it missed measured coefficients by up to 370 μV/K."}, "notes": ["Each mass is that of one parabolic band with as many holes and the same conductivity or Seebeck coefficient. Those are of the holes alone, and count the undoped crystal's own among them.", "While one sign of carrier conducts, the coefficient depends on how the relaxation time changes with energy, and not on its length. The second set of values has scattering in proportion to the density of states, which in doped crystals missed measurements by more, nearly always falling short, and sometimes had the wrong sign. Among undoped semimetals it had the measured sign in CoSi, NbP, NbAs, TaAs and ScAs, but on r²SCAN's bands not in Fe₂VAl.", "Doping only moves the Fermi level in the static crystal's bands, which is crude at 10²¹ per cm³. Phonon drag and polarons are left out, and whether the crystal can be so doped or so heated isn't calculated."], "caution": "Some of these results are doubtful; see the notes after them.", "structure": {"origin_choice": 2, "cell": {"a": 3.884, "c": 9.925}, "sites": [["Y", "2c", 0.25, 0.25, 0.2643], ["Cu", "2a", 0.75, 0.25, 0], ["As", "2b", 0.75, 0.25, 0.5], ["As", "2c", 0.25, 0.25, 0.8429]], "relaxed_in": "r²SCAN", "starting_structure": "a measured one from the Crystallography Open Database"}, "values": {"seebeck_coefficient_microvolt_per_K": null}, "ground_state": {"method": "r²SCAN", "program": "dft", "energy_above_hull_meV_per_atom": 0, "magnetic_order": "none"}, "notes_on_the_results": {"notes": ["The fit to HSE06's levels misses by more than our check allows. The interpolation misses further points by about 33 meV, which is more than our check allows. So the figures are only a guide, and aren't counted as this crystal's values.", "The bands are r²SCAN's, corrected by a fit to HSE06's own levels at 64 k-points. Near the edges the fit misses a point that is left out of it by about 72 meV, on average.", "The bands have an overlap of 1.20 eV, against an overlap of 1.09 eV in r²SCAN with spin–orbit coupling. A narrow gap or an overlap can change much with the method, and these results with it.", "Within 0.3 eV of their top, the valence bands have maxima at a point near k = (0, 0, 0.31) (2 valleys), at Γ (one valley, 0.03 eV lower), at a point near k = (0, 0, 0.17) (2 valleys, 0.12 eV lower) and at Z (one valley, 0.14 eV lower). Here k is in the reciprocal axes of the conventional cell. Near the valence band's top the fit misses one of HSE06's own levels by 41 meV, so a valley there may be only the fit's, and the holes' masses and coefficients may be well off. Valleys with a barrier of under 15 meV between them count as one.", "BoltzTraP2 interpolated the bands from 678 k-points that symmetry leaves distinct, and misses further points in and around the overlap by about 33 meV.", "If the real crystal has a gap, even HSE06 may leave it too narrow or closed, since the structure was relaxed without one, which can move the bonds that set it.", "The undoped crystal's own electrons and holes change the coefficient by 10 μV/K or more up to 10²¹ per cm³ at 300 K, up to 10²¹ at 600 K and up to 10²¹ at 900 K, and the second set's often at heavier doping and lower temperature too. Those values, of which some even have their sign reversed, hang on the overlap, and on giving electrons and holes the same relaxation time.", "The undoped values hang on the overlap, and the coefficient above all on the assumption that electrons and holes have the same relaxation time.", "The values without an axis are for grains of all orientations side by side. It can conduct under 5% as well along c as it does at best, so the coefficient there is of little use, and a few carriers of the other sign can set it.", "No doping that was calculated gives the coefficient the carriers' own sign, so they have no power factor."]}, "run_times": {"this_property": ["r²SCAN+SOC single point with band energies, 12 runs (8 atoms, 384 k-points): from 14 s (bands at 15 k-points) to 29 s (bands at 85 k-points) on 16 vCPUs (AMD EPYC), summing to 4.3 min.", "Gaussian-process model of a hybrid's correction to the bands, 5 runs: 1 to 2 s each on 4 vCPUs (AMD EPYC), summing to 6 s.", "HSE06+SOC single point with band energies, 4 runs (8 atoms, 36 k-points, light settings): from 6.4 min (bands at 12 k-points) to 8.6 min (bands at 18 k-points) on 16 vCPUs (AMD EPYC), summing to 28 min.", "BoltzTraP2, band interpolation and Boltzmann transport (8 atoms, 10 bands, 678 irreducible k-points): 16 s on 4 vCPUs (AMD EPYC).", "BoltzTraP2, band interpolation and search for valleys (8 atoms, 10 bands, 678 irreducible k-points): 14 s on 4 vCPUs (AMD EPYC).", "Together these used 8.7 vCPU-hours."]}}